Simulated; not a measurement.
{"property": "XPS core-level shifts at a defect", "host": "4H-SiC", "formula": "SiC", "space_group": "P6_3mc", "defect": "Ge on a site of Si next to vanadium (V, which isn't a vacancy) on a site of Si", "symbol": "Ge_Si–V_Si(+1)", "charge": 1, "series": ["Core-level shifts of Ge in 4H-SiC", "Core-level shifts of V in 4H-SiC", "Core-level shifts of the host's atoms around a guest on a site of Si next to vanadium (V, which isn't a vacancy) on a site of Si in 4H-SiC"], "method": "Every value is calculated by DFT, and not measured, in the plane-wave PAW program VASP 6.6.1. The cell has 160 sites, on a lattice from r²SCAN in our DFT code, with one mean-value k-point, a cutoff of 410 eV, a finer grid for the density than usual and the PAW files C, Ge_d_GW, Si_GW and V_sv. The start is the lowest state of this charge in an earlier search of many sites, shapes and spins, in r²SCAN and HSE06. Its relaxation is in the meta-GGA r²SCAN, as a closed shell. That state's bonds, charges and core levels are used to choose at most three atoms, within 5.5 Å of the defect. On that structure, r²SCAN, the screened hybrid HSE06 and the GGA PBEsol give each one's binding energy as the difference of two total energies (ΔSCF), without and with a whole core hole. Its electron leaves the cell, the valence electrons relax, and the atoms and the other core electrons are held. The hole has no spin, and there is no spin–orbit coupling. Such an energy holds a constant of the PAW file, so only its shift is given, from a reference in the same supercell. Our own code aligns each cell with the perfect one by its far atoms' core levels, and takes out the potential of a charged defect's images, as Kumagai and Oba's point charges (Phys. Rev. B 89, 195205) in the crystal's calculated static permittivity. Bader charges are from critic2, with the smooth valence density summed in the whole density's basins, so they can differ from all-electron ones. The warm-ups start from neutral atoms' density, which in a charged cell draws a harmless warning from VASP's mixer (BRMIX).", "definitions": "A positive shift is to a higher binding energy. It's that between two peaks of one sample, with one Fermi level, in the limit of few defects. A defect that moves the Fermi level also moves all the peaks together, which isn't counted. A charged defect's own potential is counted, with no screening by free carriers or by a nearby defect of the other sign. The initial-state part is from the Kohn–Sham core level in the ground state, and the screening part is the rest, which is negative where the electrons screen the hole better than at the reference. The final state is the one that an SCF with a closed shell reached, and there are no satellites, widths or intensities. Few atoms lie beside a dilute defect, so a shift doesn't show that its peak could be seen. A small v is a vacancy.", "lab_check": "This method missed its lab check, whose mark was a mean miss of 25%. On 36 shifts of a host's atom with one or two known bonds changed, r²SCAN's mean miss was 0.63 eV, or 56% of the measured shifts' mean size (59% in HSE06 and 52% in PBEsol). Of the 34 that were measured at 0.3 eV or more, it gave 33 the right sign and 1 almost no shift, but it gave the smaller shift of Si–H in silicon the wrong sign. All are lines of O, C, Si, Ge or As, so no metal's line was checked, and none was measured at a lone defect in a bulk crystal. They are of the same bond at a surface, at an interface or in a film, where its strain, screening and charge differ. Our shift was too large in 13 of the 14 where our defect was charged (mostly O–H), and too small in 15 of the 22 where it was neutral. On 6 shifts between two forms of a guest, mostly in heavily doped or implanted samples, r²SCAN's mean miss was 2.55 eV (89%), with every sign right. Most of that miss is from two shifts in SiO₂ between forms of opposite charge, which it made about 2.5 times too large.", "known_error": "In our tests in r²SCAN, a cell about twice as large moved 35 shifts at 16 charged defects by a mean 0.02 eV (1.5% of their mean size) and at most 0.08, and 12 shifts at 6 neutral ones by a mean 0.04 eV (6%) and at most 0.15, at a deep defect in silicon. A cutoff of 600 eV with harder PAW files for the light elements moved 20 shifts by a mean 0.01 eV (0.7%). Like atoms' core levels in the perfect cells differ by up to 0.04 eV, and mostly by under 0.01, so a shift of under 0.1 eV means little. Searching 61 defects again, with three times the random moves, found a lower state at 7 of their 183 stable charges (4%).", "lines": [{"line": "Ge 2p", "atom": "Ge1", "which": "the defect's own Ge", "neighbours_in_r²SCAN": "4 C at 1.95 to 1.99 Å", "Bader_charge_in_r²SCAN_e": 1.49, "against": "the line of Ge_Si(0) in the same crystal", "shift_eV": {"r²SCAN": 0.46, "HSE06": 0.49, "PBEsol": 0.45}, "agreement_between_methods": "The three methods agree on the sign. They span 0.04 eV, or 9% of their mean size.", "parts_in_r²SCAN_eV": {"initial_state": 0.51, "screening": -0.05}, "alignment_and_images_included_in_r²SCAN_eV": 0.33, "reference_sites_in_r²SCAN": [{"neighbours": "4 C at 1.96 Å", "Bader_charge_e": 1.49}]}, {"line": "V 2p", "atom": "V2", "which": "the defect's own V", "neighbours_in_r²SCAN": "4 C at 1.92 Å", "Bader_charge_in_r²SCAN_e": 1.66, "against": "the line of V_Si(+1) in the same crystal", "note": "With the hole in the reference the lowest empty level lies only 0.17 eV in PBEsol above the highest filled one, at this k-point. So some charge may have fallen towards that hole, or another final state may lie close by, and this shift is less sure.", "shift_eV": {"r²SCAN": -0.01, "HSE06": 0.03, "PBEsol": -0.03}, "agreement_between_methods": "The three methods agree that it's within 0.1 eV of zero. They span 0.06 eV.", "parts_in_r²SCAN_eV": {"initial_state": 0.04, "screening": -0.05}, "alignment_and_images_included_in_r²SCAN_eV": -0.03, "reference_sites_in_r²SCAN": [{"neighbours": "4 C at 1.91 to 1.92 Å", "Bader_charge_e": 1.64}]}, {"line": "C 1s", "atom": "C4", "which": "the C whose bonds the defect changes most, or one of several such, which is on or near a site of its own, 1.9 Å from the nearest part of the defect", "neighbours_in_r²SCAN": "2 Si at 1.89 Å, 1 V at 1.92 Å and 1 Ge at 1.99 Å", "Bader_charge_in_r²SCAN_e": -2.07, "against": "the line of C on the same kind of site in the perfect crystal", "shift_eV": {"r²SCAN": 0.52, "HSE06": 0.58, "PBEsol": 0.5}, "shift_from_the_mean_line_of_all_its_sites_eV": {"r²SCAN": 0.54, "HSE06": 0.61, "PBEsol": 0.53}, "agreement_between_methods": "The three methods agree on the sign. They span 0.08 eV, or 15% of their mean size.", "parts_in_r²SCAN_eV": {"initial_state": 0.87, "screening": -0.35}, "alignment_and_images_included_in_r²SCAN_eV": 0.31, "reference_sites_in_r²SCAN": [{"share": 0.5, "neighbours": "4 Si at 1.88 to 1.90 Å", "Bader_charge_e": -2.77, "shift_from_the_mean_eV": -0.03}, {"is_this_atom's": true, "share": 0.5, "neighbours": "4 Si at 1.89 Å", "Bader_charge_e": -2.77, "shift_from_the_mean_eV": 0.03}]}], "structure_in_r²SCAN": {"shape": "One Ge lies on a 4-fold site of Si, with 4 C at 1.95 to 1.99 Å. One V lies on a 4-fold site of Si, with 4 C at 1.92 Å. Those two atoms are 3.14 Å apart. The site of Si that holds Ge is of kind 2 of 2, which has 4 C at 1.89 to 1.90 Å in the perfect crystal. The site of Si that holds V is of kind 1 of 2, which has 4 C at 1.88 to 1.89 Å in the perfect crystal.", "largest_force_eV_per_Å": 0.02, "triplet_above_the_closed_shell_at_this_structure_and_k_point_eV": 1.59, "nearest_and_most_shifted_atoms": {"columns": "atom, x, y and z (Å from the defect's middle), Bader charge (e), and initial-state shift (eV; C 1s, Ge 2p, Si 2p and V 2p) from its own site in the perfect crystal, or for one of the defect's own atoms from its reference", "rows": ["Ge1 0.783 0.451 1.286 +1.49 +0.51", "V2 -0.783 -0.451 -1.286 +1.66 +0.04", "C3 -2.366 -1.364 -1.874 -2.37 +0.67", "C4 -0.841 -0.487 0.634 -2.07 +0.87", "C5 0.806 -1.365 -1.869 -2.37 +0.68", "C6 -0.780 1.383 -1.869 -2.37 +0.68", "C7 2.363 -0.483 0.633 -2.46 +0.51", "C8 0.763 2.287 0.634 -2.46 +0.51", "C9 0.759 0.437 3.248 -2.44 +0.53", "Si10 -2.327 -1.343 -3.776 +2.77 +0.47", "Si11 -0.780 1.340 -3.775 +2.77 +0.48", "Si12 0.770 -1.344 -3.775 +2.77 +0.48", "Si13 2.312 3.124 1.290 +2.77 +0.26", "Si14 3.863 0.438 1.291 +2.77 +0.25", "C15 -0.778 -0.448 -4.374 -2.76 +0.47", "Si16 2.338 -0.441 -1.235 +2.78 +0.44"]}, "references": {"Ge_Si(0)": "One Ge lies on a 4-fold site of Si, with 4 C at 1.96 Å. The site of Si that holds Ge is of kind 2 of 2, which has 4 C at 1.89 to 1.90 Å in the perfect crystal.", "V_Si(+1)": "One V lies on a 4-fold site of Si, with 4 C at 1.91 to 1.92 Å. The site of Si that holds V is of kind 2 of 2, which has 4 C at 1.89 to 1.90 Å in the perfect crystal."}, "primitive_cell_Å": ["3.0779 0.0000 0.0000", "-1.5390 2.6655 0.0000", "0.0000 0.0000 10.0772"], "supercell_matrix": [[0, 4, 0], [2, -1, -1], [-5, -2, 0]], "nearest_image_Å": 12.3}, "run_times": ["r²SCAN relaxation in VASP, with core levels and a triplet's single point, 3 runs (160 atoms): 444 to 594 s each on 16 vCPUs (AMD EPYC).", "r²SCAN relaxation of the perfect cell in VASP, with core levels (160 atoms): 178 s on 16 vCPUs (AMD EPYC).", "r²SCAN single point in VASP, and its Bader charges in critic2, 4 runs (160 atoms): 295 to 486 s each on 16 vCPUs (AMD EPYC, Intel Xeon).", "r²SCAN single points without a core hole and with each, in VASP, from a semilocal warm-up, 4 runs (160 atoms): 279 to 971 s each on 16 vCPUs (AMD EPYC, Intel Xeon).", "HSE06 single point without a core hole, in VASP, from a semilocal warm-up, 4 runs (160 atoms): 427 to 793 s each on 16 vCPUs (AMD EPYC, Intel Xeon).", "HSE06 single point with a core hole, in VASP, from a semilocal warm-up, 7 runs (160 atoms): 405 to 6,011 s each on 16 vCPUs (AMD EPYC, Intel Xeon).", "PBEsol single points without a core hole and with each, in VASP, from a semilocal warm-up, 4 runs (160 atoms): 99 to 548 s each on 16 vCPUs (AMD EPYC, Intel Xeon).", "PBEsol single point without a core hole, in VASP, from a semilocal warm-up (160 atoms): 79 s on 16 vCPUs (AMD EPYC)."]}